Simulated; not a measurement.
{"material": "amorphous Si₆₀N₄₀ at 2.467 g/cm³", "nominal_atomic_percent": {"N": 40.0, "Si": 60.0}, "how_its_cells_were_made": "Learned potentials (NEPs) cooled 6 melts of about 100 atoms (starting temperature 3400 to 3800 K) at 6.2 to 25 K/ps, at the stated density. Of several coolings of each, the amorphous one of lowest energy was annealed by the learned potential PET-MAD. The amorphous ones were 6 from NEP89. VASP, in r²SCAN+rVV10 without spin, then relaxed each glass's atoms at 0 K. Springs hindered gas molecules from forming while it was hot. The density is an input. So fast a quench leaves far more dangling bonds than a real film has, and the composition may really crystallise or unmix.", "cell": "Number 6 of 6. One cell's values scatter about the glass's.", "atoms_in_the_cell": {"N": 40, "Si": 60}, "structure": {"method": "A learned potential's quench, last relaxed in r²SCAN+rVV10 by our DFT code.", "cubic_cell_side_angstrom": 11.476, "positions_angstrom": {"N": [[5.73, 6.78, 9.76], [6.36, 5.97, 6.78], [0.51, 2.94, 8.42], [8.32, 6.17, 8.76], [1.53, 9.24, 4.06], [6.01, 1.76, 5.52], [1.38, 5.7, 8.04], [0.5, 4.36, 2.63], [8.8, 8.77, 2.12], [4.32, 9.39, 2.95], [3.04, 0.39, 4.04], [6.16, 4.33, 4.63], [10.37, 1.92, 2.02], [8.23, 5.98, 2.78], [8.19, 2.38, 0.15], [0.37, 3.28, 11.36], [3.48, 4.71, 3.71], [6.33, 9.63, 1.02], [7.84, 3.68, 7.42], [1.21, 0.72, 6.52], [0.69, 1.9, 4.01], [10.21, 1.31, 9.98], [4.75, 7.98, 7.3], [8.16, 0.15, 1.96], [3.41, 5.71, 6.28], [10.56, 10.84, 3.36], [1.04, 4.27, 5.59], [9.94, 4.15, 4.31], [7.94, 8.32, 10.66], [9.59, 4.27, 1.34], [7.77, 2.88, 2.96], [4.07, 9.54, 5.3], [7.6, 5.46, 11.41], [5.14, 7.04, 4.55], [6.1, 9.67, 9.07], [5.51, 5.69, 2.0], [3.16, 2.66, 5.64], [7.78, 11.28, 10.69], [9.58, 3.99, 9.85], [10.29, 4.81, 7.15]], "Si": [[8.83, 8.7, 6.52], [8.87, 10.36, 2.97], [7.54, 8.42, 0.91], [2.33, 6.12, 9.56], [5.26, 8.78, 4.3], [0.14, 3.61, 4.18], [2.97, 1.23, 11.18], [1.19, 7.45, 4.42], [7.46, 10.03, 5.02], [6.73, 0.5, 6.55], [10.26, 7.56, 4.98], [1.24, 11.22, 0.51], [6.26, 2.65, 3.98], [7.71, 9.83, 9.71], [3.24, 3.56, 2.28], [1.38, 1.36, 8.18], [4.6, 5.34, 9.94], [8.83, 4.32, 2.94], [2.01, 1.39, 5.08], [8.66, 4.07, 11.38], [0.49, 6.17, 2.37], [7.45, 6.68, 10.16], [4.87, 6.64, 6.25], [6.91, 11.25, 0.75], [0.21, 10.74, 6.68], [7.2, 4.67, 6.06], [3.11, 10.1, 4.02], [11.41, 9.82, 4.51], [11.07, 3.43, 1.41], [10.97, 2.89, 9.89], [4.76, 0.65, 1.04], [5.19, 10.96, 8.12], [1.97, 6.75, 6.71], [8.62, 1.82, 1.79], [4.2, 5.14, 0.84], [3.7, 1.22, 8.93], [1.7, 9.0, 7.58], [2.5, 9.04, 0.36], [3.86, 9.47, 6.95], [5.08, 8.22, 9.01], [8.46, 1.35, 10.22], [5.09, 5.5, 3.69], [4.59, 9.82, 1.31], [9.78, 10.17, 8.24], [11.47, 0.78, 2.7], [9.03, 4.65, 8.34], [0.48, 4.37, 7.35], [7.52, 7.04, 7.48], [9.5, 7.26, 2.8], [9.57, 5.26, 5.62], [2.17, 3.45, 0.05], [4.62, 2.24, 6.53], [5.04, 3.15, 8.65], [4.2, 1.55, 3.08], [2.13, 6.55, 0.55], [2.79, 8.5, 9.59], [11.36, 11.44, 9.82], [7.07, 6.2, 1.47], [2.83, 4.36, 5.3], [7.26, 2.2, 8.23]]}}, "density": {"method": "It's an input.", "g_per_cm3": 2.47}, "pressure": {"method": "The static pressure at that density, in r²SCAN+rVV10 by our DFT code.", "known_error": "It was within 1.5 GPa of VASP's in 19 films. It depends on the quench, and isn't a prediction of a deposited film's stress.", "gpa": -7.5}, "thermal_conductivity": {"method": "Calculated by the harmonic theory of Allen and Feldman, in r²SCAN+rVV10 without spin, by our plane-wave PAW DFT code. That relaxed the cell's atoms again at its volume, to 0.003 eV/Å, and found its force constants by perturbation theory, at 500 eV and the k-point (¼, ¼, ¼). They were interpolated to 4×4×4 wavevectors. The long-ranged forces of the Born charges are left out in this cell, where the filled and empty levels at that k-point, which may be a defect's, lie within 0.5 eV, and the levels there are smeared by 0.05 eV. A mode's diffusivity sums its couplings to the others by the heat flux, and we gave that sum's delta function a Gaussian's standard deviation of 1.4 meV, which is four spacings of the lower half of the modes. The modes have Bose–Einstein statistics, and the structure is frozen at every temperature. Anharmonicity, the long free paths of sound waves, any electrons' heat and a film's interfaces are left out.", "known_error": "It failed its check, and can read far too low. For 17 films of silicon nitride, silicon and carbon at room temperature, it gave a median 0.7 of the measured value, and 0.4 to 1.0 for eight in ten. It told them apart no better than one constant does. Hydrogenated silicon came out at a third of the measured value, and a bulk diamond-like carbon at under a tenth. Three carbon films read 0.8 to 1.5 at room temperature, and 0.4 to 0.9 at 100 K.", "cautions": ["Some of these results are doubtful; see the notes after them."], "at_300_k_w_per_m_k": 0.964, "along_x_y_and_z_at_300_k_w_per_m_k": [0.912, 0.986, 0.993], "by_temperature_w_per_m_k": {"100 K": 0.463, "150 K": 0.674, "200 K": 0.812, "250 K": 0.903, "300 K": 0.964, "400 K": 1.04, "500 K": 1.08, "600 K": 1.1}, "notes_on_the_results": {"cautions": ["In this cell, halving or doubling the Gaussian changes the value at 100 K by 19%."]}}, "run_times": ["r²SCAN+rVV10 relaxation, perturbation theory and Allen–Feldman sums in our DFT code (100 atoms): 637 s on 16 vCPUs (AMD EPYC)."]}